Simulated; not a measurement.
{"formula": "NiO2", "space_group": "P-3m1", "property": "point defect", "of": {"defect": "interstitial Cu"}, "method": {"name": "HSE06 supercell at one k-point, with the atoms held where r²SCAN+rVV10 left them after a search in PBEsol, and corrected for its size", "program": "VASP 6.6.1, with our DFT code for the band gap and the permittivities, and pydefect 0.10.1 for the correction", "known_error": "Twelve levels of V to Ni in five semiconductors, none an oxide or halide, lay 0.2 eV too near the valence band on average and up to 0.75."}, "notes": ["Charges from +3 to −1 were calculated, in a supercell of 72 atoms whose images lie 9.6 Å apart. There, at one mean-value k-point, away from Γ, VASP relaxed 13 defect structures with PBEsol, and then, with r²SCAN+rVV10, the best at each charge that the defect held. A relaxation stops, often at its first step in the second functional, once it is predicted to gain under 4 meV more in the first or 8 meV in the second, and that gain is counted. One that runs out of steps may have up to 50 meV left. The size correction (after Kumagai and Oba) uses a static permittivity of 4.5 to 17.9 by axis.", "VASP then ran HSE06 on four of the defect's structures and on the perfect cell, with the atoms held. Those are the states that were stable in r²SCAN or might become so, with any other spin that lay lowest in PBEsol but that neither of the two could hold, and the hybrid hasn't tested any other charge. The valence-band top is the perfect cell's highest level, moved by r²SCAN's step from its k-point to the true top, and the gap of 2.5 eV is HSE06's by our DFT code.", "Where Cu has a partly filled d or f shell, its levels are less sure, since its structures and spins come from semilocal functionals, and a hybrid too can misplace such a shell.", "Each charge's spin was chosen at a k-point that splits degenerate levels, and in PBEsol unless another came close there, so a higher one may be the true one. Only its likeliest places were calculated, so a lower one may have been missed. Only the nearest neighbours are listed, so longer bonds may be left out. The host's Ni may turn high-spin beside a defect, which wasn't sought, so lower states may have been missed.", "In such a compound of Ni, HSE06's gap may be too wide as well as too narrow, and the levels' depths err with it.", "The remaining notes are on the crystal's structure and ground state.", "The gap in r²SCAN+rVV10 is typically 20 to 30% too narrow, by our tests."], "caution": "Some of these results are doubtful; see the notes after them.", "structure": {"cell": {"a": 2.772, "c": 4.335}, "sites": [["Ni", "1a", 0, 0, 0], ["O", "2d", "1/3", "2/3", 0.2168]], "relaxed_in": "r²SCAN+rVV10", "starting_structure": "a guess, made by putting other elements into another crystal's structure, and relaxing or resizing it with learned potentials"}, "values": {"host_band_gap_eV": 2.48, "stable_charges": null, "transition_levels": [{"charges": "+2/0", "above_valence_band_eV": null, "below_conduction_band_eV": null}]}, "ground_state": {"method": "r²SCAN+rVV10", "program": "our DFT code", "energy_above_hull_meV_per_atom": 19, "magnetic_order": "none"}, "notes_on_the_results": {"notes": ["At a charge of +1 it was run only without spin, between two states that have spin. So a lower state there may have been missed, and the level that skips it isn't settled.", "As the Fermi level rises through the gap, the defect's charge seems to go from +2 to 0. (+2/0) isn't settled, and came out 1.74 eV above the valence-band top and 0.75 eV below the conduction-band bottom. It takes more than one electron at once (negative U), and there the charge +1 lies 0.17 eV higher. No negative state was found to be stable in the gap (but no starting structure put a second electron into the first one's distortion).", "Counting from the valence-band top, the study from r²SCAN+rVV10's energies, in the same gap, has (+2/+1) at 1.29 eV; (+1/0) at 2.38 eV. That study's energy at a charge of 0 isn't plain r²SCAN's, whose self-interaction tends to spread a carrier. The trapped electron's energy is taken from its orbital, as calculated in the same structure without that carrier. Not all of that study's levels are settled.", "At a charge of 0, with one unpaired electron and 58% of the atoms' spin on one Ni, it has 6 O at 2.02 to 2.05 Å and 2 Ni at 2.44 Å. At a charge of +2, with one unpaired electron and 61% of the atoms' spin on one Cu, it has 6 O at 2.00 to 2.05 Å.", "At a charge of 0, HSE06 leaves a force of 0.8 eV/Å, net of any in the perfect cell, on an atom, so that state might gain up to some tenths of an eV by relaxing.", "The remaining notes are on the crystal's structure and ground state.", "The crystal's relaxation began in space group C2/m with 3 atoms in the primitive cell, and ended within 0.03 Å of the higher symmetry of space group P-3m1."]}, "run_times": {"this_property": ["Our DFT code, r²SCAN single point, 2 runs (3 atoms): 4 s (288 k-points) and 8 s (1,296 k-points) on 4 vCPUs (AMD EPYC).", "Our DFT code, r²SCAN single point with band energies, 4 runs (3 atoms): from 4 s (288 k-points, bands at 54 k-points) to 8 s (288 k-points, bands at 518 k-points) on 4 vCPUs (AMD EPYC), summing to 23 s.", "Our DFT code, HSE06 single point with band energies (3 atoms, 600 k-points, bands at 7 k-points): 34 s on 16 vCPUs (AMD EPYC).", "Our DFT code, r²SCAN DFPT Γ-point phonons, permittivity and Born charges with their ground state (3 atoms, 726 k-points, 864-point k-mesh for the field's response in a reduced basis, 2,048-point k-mesh for the sum of the electric susceptibility): 57 s on 16 vCPUs (AMD EPYC).", "pydefect, finite-size charge corrections, 19 runs: 2 to 3 s each on 4 vCPUs (AMD EPYC), summing to 42 s.", "Its runs, timed or not, include those on the perfect crystal, and the semilocal search for the defect's structures."]}}